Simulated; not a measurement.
{"formula": "Sr2TmReO6", "space_group": "Fm-3m", "property": "band gap", "method": {"name": "HSE06, without phonons or spin–orbit coupling", "program": "our DFT code", "known_error": "In our one test on a magnet of a 4d or 5d metal HSE06's gap was about 2 eV wider than the measured one, and in 44 magnetic insulators of 3d metals it missed by 0.7 eV on average."}, "notes": ["The least direct gap is taken within one spin.", "HSE06's band edges were sought on its k-mesh, at points where the ground state's bands lie at or near their edges, and where its own levels pointed to a narrower gap. So a place that symmetry doesn't fix is usually taken from those bands, and is only rough.", "Real 4f levels can lie within the gap, and absorb light below it.", "HSE06 with spin–orbit coupling isn't set up here for magnets.", "Spin–orbit coupling, which is left out, may change this gap.", "Coordinates of k are in the reciprocal axes of the conventional cell.", "The remaining notes are on the crystal's structure and ground state.", "Tm is calculated as trivalent, with its 4f electrons held in the core, so their moment and levels are left out. Its PAW file is pslibrary's, regenerated with an added f projector that was set by agreement with VASP.", "Without a U, r²SCAN can turn an insulating oxide or halide with moments into a metal.", "r²SCAN can give a metal moments that are too large, or that the real one lacks, and can choose the wrong order."], "caution": "Some of these results are doubtful; see the notes after them.", "structure": {"cell": {"a": 8.2}, "sites": [["Sr", "8c", 0.25, 0.25, 0.25], ["Tm", "4a", 0, 0, 0], ["Re", "4b", 0.5, 0.5, 0.5], ["O", "24e", 0.2624, 0, 0]], "relaxed_in": "r²SCAN", "starting_structure": "a calculated one from the Materials Project"}, "values": {"band_gap_eV": 0.15, "gap_type": "indirect", "valence_top_at": "X", "conduction_bottom_at": "Γ", "least_direct_gap_eV": 1.31, "least_direct_gap_at": "near k = (0.6, 0.2, 0.2)", "band_gap_with_spin_orbit_eV": null}, "ground_state": {"method": "r²SCAN", "program": "our DFT code", "energy_above_hull_meV_per_atom": 35, "band_gap_eV": 0.0, "magnetic_order_without_4f_moments": "ferromagnetic", "kind_of_order_is_decided_in_this_method": false}, "notes_on_the_results": {"notes": ["Both edges belong to the majority spin.", "HSE06 can hold up moments and open a false gap in a compound of a 4d or 5d metal that is really a metal, as many ruthenates and molybdates are.", "The remaining notes are on the crystal's structure and ground state.", "The magnetic order is undecided, since the lowest states are too close to rank with confidence.", "The Re ions lie on a symmetry axis and, by a rough count from the net moment, may have their d level partly filled. Uniform strains that split it led to no clearly lower state, but no run started from a Jahn–Teller distortion that alternates from ion to ion. So r²SCAN could have missed a gap that needs such a distortion, or an order of the orbitals or charges.", "The ground state leaves out spin–orbit coupling, which is strong on Re, and can change or remove the moments, and with them the order and any gap."]}, "run_times": {"this_property": ["Our DFT code, HSE06 single point with band energies, with its SCF unconverged, 2 runs (10 atoms, 5×5×5 k-mesh, bands at 4 k-points, spin-polarised): 28 to 50 s each on 16 vCPUs (AMD EPYC).", "Our DFT code, PBEsol+U single point, 4 runs (10 atoms, 16 k-points, spin-polarised): 3 to 6 s each on 4 vCPUs (AMD EPYC), summing to 18 s.", "Our DFT code, PBEsol+U search for the lowest filling of the orbitals (10 atoms, 16 k-points, spin-polarised, light settings): 25 s on 4 vCPUs (AMD EPYC).", "Our DFT code, HSE06 single point with band energies (10 atoms, 5×5×5 k-mesh, bands at 4 k-points, spin-polarised): 2.4 min on 16 vCPUs (AMD EPYC).", "Together these used 62 vCPU-minutes."]}}